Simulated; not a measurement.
{"series": "Capture at the levels of Lu_Hf–Nb_Hf in monoclinic HfO₂", "what_changes": "the charge", "about": "These values are gathered from the members' own records, and the series may have further members that aren't given here. A pair of members is compared in the methods that have both. The methods disagree on it if two put it in opposite orders, each by more than any stated margin, and it's otherwise too close to tell if one is within that margin. Signs are counted likewise. A percentage is null where the mean size is within the margin. Agreement between methods doesn't show that they're right.", "quantities": [{"quantity": "the level above the valence band, in eV", "methods_and_checks": ["DFT, in supercells of 120 to 224 sites, with the screened hybrid HSE06, r²SCAN with 1/ε∞ of exact exchange (DD-r²SCAN), the middle-range hybrid HISS and plain r²SCAN. Each has its own band edges and its own curves, along the line between the two charges' minima. A small v is a vacancy. HSE06's levels passed their lab check, missing 55 measured ones, mostly in Si, Ge and GaN, by 0.13 eV on average (10% of the gap), while HISS's and r²SCAN's failed it. HSE06's differences within a host missed by 0.14 eV, nearly their own mean size, its only three in oxides were about 0.4 eV too shallow, and no gate oxide or silicon nitride was checked."], "members": [{"member": "(+1/0)", "note": "Its own record has further notes.", "HSE06": 0.3, "DD-r²SCAN": 0.77, "HISS": 0.81}, {"member": "(0/-1)", "HSE06": 4.01, "DD-r²SCAN": 4.37, "HISS": 4.39, "r²SCAN": 3.37}, {"member": "(-1/-2)", "note": "Its own record has further notes.", "HSE06": 4.78, "DD-r²SCAN": 5.13, "HISS": 5.31, "r²SCAN": 4.0}], "agreement": {"margin": 0.03, "all methods": {"on_each_member's_sign": {"agree": 3, "disagree": 0}, "on_each_pair's_order": {"agree": 3, "disagree": 0}}, "DD-r²SCAN against HSE06": {"on_each_member's_sign": {"agree": 3, "disagree": 0}, "on_each_pair's_order": {"agree": 3, "disagree": 0}, "mean_difference": 0.393, "mean_absolute_difference_as_percent_of_the_mean_size": 13.0, "mean_absolute_difference_in_changes_between_members_as_percent_of_their_mean_size": 2.7}, "HISS against HSE06": {"on_each_member's_sign": {"agree": 3, "disagree": 0}, "on_each_pair's_order": {"agree": 3, "disagree": 0}, "mean_difference": 0.473, "mean_absolute_difference_as_percent_of_the_mean_size": 15.6, "mean_absolute_difference_in_changes_between_members_as_percent_of_their_mean_size": 3.3}, "r²SCAN against HSE06": {"on_each_member's_sign": {"agree": 2, "disagree": 0}, "on_each_pair's_order": {"disagree": 0}, "mean_difference": -0.71, "mean_absolute_difference_as_percent_of_the_mean_size": 16.2, "mean_absolute_difference_in_changes_between_members_as_percent_of_their_mean_size": 18.2}}}, {"quantity": "the mean of the two charges' relaxation energies, in eV", "methods_and_checks": ["DFT, in supercells of 120 to 224 sites, with the screened hybrid HSE06, r²SCAN with 1/ε∞ of exact exchange (DD-r²SCAN), the middle-range hybrid HISS and plain r²SCAN. Each has its own band edges and its own curves, along the line between the two charges' minima. A small v is a vacancy. These missed their lab check: 20 in HSE06, mostly in GaN, were too large by 0.17 eV on average (53% of their mean), as an offset and not a factor, though changes within a host were good to 28%."], "members": [{"member": "(+1/0)", "note": "Its own record has further notes. HSE06's, DD-r²SCAN's and HISS's rest on an extended curve.", "HSE06": 1.12, "DD-r²SCAN": 1.29, "HISS": 1.4}, {"member": "(0/-1)", "HSE06": 0.93, "DD-r²SCAN": 0.97, "HISS": 1.01, "r²SCAN": 0.84}, {"member": "(-1/-2)", "note": "Its own record has further notes.", "HSE06": 0.89, "DD-r²SCAN": 0.94, "HISS": 0.99, "r²SCAN": 0.78}], "agreement": {"margin": 0.03, "all methods": {"on_each_member's_sign": {"agree": 3, "disagree": 0}, "on_each_pair's_order": {"agree": 2, "disagree": 0}}, "DD-r²SCAN against HSE06": {"on_each_member's_sign": {"agree": 3, "disagree": 0}, "on_each_pair's_order": {"agree": 2, "disagree": 0}, "mean_difference": 0.0867, "mean_absolute_difference_as_percent_of_the_mean_size": 8.8, "mean_absolute_difference_in_changes_between_members_as_percent_of_their_mean_size": 56.5}, "HISS against HSE06": {"on_each_member's_sign": {"agree": 3, "disagree": 0}, "on_each_pair's_order": {"agree": 2, "disagree": 0}, "mean_difference": 0.153, "mean_absolute_difference_as_percent_of_the_mean_size": 15.6, "mean_absolute_difference_in_changes_between_members_as_percent_of_their_mean_size": 87.0}, "r²SCAN against HSE06": {"on_each_member's_sign": {"agree": 2, "disagree": 0}, "on_each_pair's_order": {"disagree": 0}, "mean_difference": -0.1, "mean_absolute_difference_as_percent_of_the_mean_size": 11.0, "mean_absolute_difference_in_changes_between_members_as_percent_of_their_mean_size": 50.0}}}, {"quantity": "the classical barrier to capturing an electron, in eV, where the level is in the gap and the curves give one under 2.5", "methods_and_checks": ["DFT, in supercells of 120 to 224 sites, with the screened hybrid HSE06, r²SCAN with 1/ε∞ of exact exchange (DD-r²SCAN), the middle-range hybrid HISS and plain r²SCAN. Each has its own band edges and its own curves, along the line between the two charges' minima. A small v is a vacancy. These missed their lab check: half of 16 in HSE06 were 0.12 to 2.3 eV where the measured activation energy is under 0.09, so a high one doesn't show that the real capture is slow."], "members": [{"member": "(+1/0)", "note": "Its own record has further notes. HSE06's is over 2.5."}, {"member": "(0/-1)", "note": "r²SCAN's rests on an extended curve.", "r²SCAN": 0.05}, {"member": "(-1/-2)", "note": "Its own record has further notes.", "HSE06": 0.0, "DD-r²SCAN": 0.08, "HISS": 0.02, "r²SCAN": 0.01}]}, {"quantity": "the classical barrier to capturing a hole, in eV, where the level is in the gap and the curves give one under 2.5", "methods_and_checks": ["DFT, in supercells of 120 to 224 sites, with the screened hybrid HSE06, r²SCAN with 1/ε∞ of exact exchange (DD-r²SCAN), the middle-range hybrid HISS and plain r²SCAN. Each has its own band edges and its own curves, along the line between the two charges' minima. A small v is a vacancy. These missed their lab check: half of 16 in HSE06 were 0.12 to 2.3 eV where the measured activation energy is under 0.09, so a high one doesn't show that the real capture is slow."], "members": [{"member": "(+1/0)", "note": "Its own record has further notes. HSE06's, DD-r²SCAN's and HISS's rest on an extended curve.", "DD-r²SCAN": 0.04, "HISS": 0.06}, {"member": "(0/-1)", "note": "HSE06's is over 2.5."}, {"member": "(-1/-2)", "note": "Its own record has further notes. HSE06's is over 2.5."}]}]}